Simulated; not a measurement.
{"formula": "ScHf2Pd2", "space_group": "P4/mbm", "property": "relaxed structure and formation energy", "method": {"name": "r²SCAN", "program": "dft", "known_error": "On alloys and other crystals with few anions or none in our tests, it missed measured formation enthalpies by 0.05 eV per atom and volumes by 1.5% on average. Its competing phases and elements may have used any of our builds. Put on one zero, their energies agreed within 0.13 meV per atom in nine of ten, but about one magnetic run in fifty ended in another state."}, "notes": ["A learned potential took the relaxation's first steps, and DFT finished it. No distortion of lower symmetry was looked for, except any that an order of spins or orbitals brings, so the crystal may be unstable against one.", "The values with spin–orbit coupling rest on a further run, with no atom moved. All the others leave it out.", "The hull is built from a list of measured and predicted phases of these elements, in the same method. Most of those were relaxed by a learned potential and then loosely by DFT, which in a few left the potential's cell as it was.", "In our tests the cohesive energies of 22 transition metals missed by 0.4 eV per atom on average, and a compound carries its elements' errors in proportion.", "The states at the Fermi level are averaged over about 0.1 eV.", "The formation energy is relative to hcp Sc (ferromagnetic in r²SCAN, unlike the real metal; the moments lower that metal by about 40 meV per Sc atom), hcp Hf and fcc Pd (ferromagnetic in r²SCAN, unlike the real metal; the moments lower that metal by about 10 meV per Pd atom).", "Our list of phases has no other structure of this formula, so none was compared."], "structure": {"cell": {"a": 7.666, "c": 3.303}, "sites": [["Sc", "2a", 0, 0, 0], ["Hf", "4h", 0.1681, 0.6681, 0.5], ["Pd", "4g", 0.371, 0.871, 0]], "relaxed_in": "r²SCAN", "before_relaxation": {"source": "a calculated one from the Alexandria database", "space_group": "P4/mbm", "cell": {"a": 7.7, "c": 3.311}, "sites": [["Sc", "2a", 0, 0, 0], ["Hf", "4h", 0.1684, 0.6684, 0.5], ["Pd", "4g", 0.3709, 0.8709, 0]]}}, "values": {"formation_energy_eV_per_atom": -0.553, "energy_above_hull_meV_per_atom": 118, "cohesive_energy_eV_per_atom": 5.54, "band_gap_eV": 0.0, "states_at_fermi_level_per_eV_per_atom": 0.83, "unenhanced_sommerfeld_coefficient_mJ_per_K2_per_mol_of_atoms": 1.95, "density_g_per_cm3": 10.52, "volume_Å3_per_atom": 19.41, "magnetic_order": "none", "formation_energy_with_spin_orbit_eV_per_atom": -0.556, "band_gap_with_spin_orbit_eV": 0.0, "states_at_fermi_level_with_spin_orbit_per_eV_per_atom": 0.85, "dimensions_of_bonding": 3, "is_polar": false, "nearest_neighbours_Å": {"Hf–Pd": 2.75, "Sc–Pd": 3.01}, "neighbours": {"Sc": "4 Pd at 3.01 Å, 8 Hf at 3.30 Å and 2 Sc at 3.30 Å", "Hf": "6 Pd (2 at 2.75 and 4 at 2.83 Å), 4 Sc at 3.30 Å and 2 Hf at 3.30 Å", "Pd": "6 Hf (2 at 2.75 and 4 at 2.83 Å), 3 Pd (1 at 2.80 and 2 at 3.30 Å) and 2 Sc at 3.01 Å"}, "lowest_mixture_of_other_formulas": [{"formula": "Hf2Pd", "space_group": "I4/mmm", "share_of_atoms": 0.6, "formation_energy_eV_per_atom": -0.514, "structure_is_from": "the Materials Project"}, {"formula": "ScPd", "space_group": "Pm-3m", "share_of_atoms": 0.4, "formation_energy_eV_per_atom": -0.908, "structure_is_from": "the Materials Project"}], "energy_above_that_mixture_meV_per_atom": 118}, "notes_on_the_results": {"notes": ["No lower state came from starting with parallel or opposed spins."]}, "run_times": {"relaxation_and_ground_state": ["The learned potential PET-MAD, first guess at the structure, which DFT may not use (10 atoms): 20 s on 4 vCPUs (AMD EPYC).", "r²SCAN single point, 10 runs (10 atoms): from 19 s (63 k-points, spin-polarised) to 50 s (192 k-points, spin-polarised, light settings) on 4 vCPUs (Intel Xeon), summing to 6.1 min.", "r²SCAN single point, 6 runs (spin-polarised, light settings): from 6 s (10 atoms, 192 k-points) to 33 s (20 atoms, 96 k-points) on 16 vCPUs, summing to 1.7 min.", "r²SCAN relaxation (10 atoms, 192 k-points, 5 steps): 38 s on 4 vCPUs (Intel Xeon).", "r²SCAN single point with band energies (10 atoms, 216 k-points, bands at 138 k-points): 7 s on 16 vCPUs (AMD EPYC).", "r²SCAN single point with density of states (10 atoms, 108 k-points, 864-point k-mesh for the density of states): 32 s on 4 vCPUs (Intel Xeon).", "r²SCAN+SOC single point with density of states (10 atoms, 108 k-points, 864-point k-mesh for the density of states): 18 s on 16 vCPUs (AMD EPYC).", "Together these used 64 vCPU-minutes."]}}